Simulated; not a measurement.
{"formula": "SrSnTeO6", "space_group": "P312", "property": "point defect", "of": {"defect": "F on O's site"}, "method": {"name": "r²SCAN supercell at one k-point, searched from several starting structures in PBEsol, corrected for its size, and set against HSE06's band edges", "program": "VASP 6.6.1, with our DFT code for the band edges and the permittivity, and pydefect 0.10.1 for the correction", "known_error": "Twenty donors' levels were 0.15 eV from measured ones on average, but the seven deeper than 0.1 eV were 0.4 off and the worst 1.4; formation energies were 0.5 eV off for Schottky and Frenkel pairs, nearly all in halides, and a like calculation of neutral oxygen vacancies was 0.8 eV off."}, "notes": ["Charges from +1 to −1 were calculated, in a supercell of 72 atoms whose images lie 10.6 Å apart. There, at one mean-value k-point, away from Γ, VASP relaxed eleven defect structures with PBEsol, and then, with r²SCAN, the best at each charge that the defect held. A relaxation stops, often at its first step in the second functional, once it is predicted to gain under 4 meV more in the first or 8 meV in the second, and that gain is counted. One that runs out of steps may have up to 50 meV left. The size correction (after Kumagai and Oba) uses a static permittivity of 7.1 to 9.5 by axis.", "The remaining notes are on the crystal's structure and ground state.", "The gap in r²SCAN is typically 20 to 30% too narrow, by our tests."], "caution": "Some of these results are doubtful; see the notes after them.", "values": {"host_band_gap_eV": 4.59, "stable_charges": [1, 0, -1], "transition_levels": [{"charges": "+1/0", "above_valence_band_eV": 3.48, "below_conduction_band_eV": 1.11}, {"charges": "0/-1", "above_valence_band_eV": 3.59, "below_conduction_band_eV": 1.0}], "formation_energy_with_fermi_level_at_valence_band_top_eV": {"+1": -1.7, "0": 1.79, "-1": 5.37}, "formation_energy_with_fermi_level_in_mid_gap_eV": 0.6, "growth_for_these_energies": {"favours_the_defect": "most", "chemical_potentials_from_elements_at_0_K_eV": {"F": -3.07, "O": -1.1}, "in_equilibrium_with": ["solid SnO₂ from the Materials Project", "solid SrF₂ from the Materials Project", "solid SnTe₃O₈ from the Materials Project"]}, "unpaired_electrons": {"+1": 0, "0": 1, "-1": 0}, "capture_of_a_carrier": {"charge_before": 0, "captures": "hole", "zero_phonon_line_eV": 3.48, "relaxation_energy_eV": 1.68, "mean_phonon_energy_meV": 55, "huang_rhys_factor": 30.4, "classical_barrier_to_nonradiative_capture_eV": 0.48, "emission_peak_if_radiative_eV": 1.8, "emission_width_at_300_K_eV": 0.81}}, "structure": {"cell": {"a": 5.319, "c": 5.368}, "sites": [["Sr", "1a", 0, 0, 0], ["Sn", "1d", "1/3", "2/3", 0.5], ["Te", "1f", "2/3", "1/3", 0.5], ["O", "6l", 0.3847, 0.0186, 0.705]], "relaxed_in": "r²SCAN", "starting_structure": "a calculated one, made by putting other elements into a structure from the Materials Project or the Crystallography Open Database and relaxing it with the learned potential PET-OMat"}, "ground_state": {"method": "r²SCAN", "program": "our DFT code", "energy_above_hull_meV_per_atom": 0, "magnetic_order": "none"}, "notes_on_the_results": {"notes": ["Aligned by the mean electrostatic potential, HSE06's valence-band top lies 0.84 eV below r²SCAN's, and its conduction-band bottom 0.29 eV above r²SCAN's, whose gap is 3.46 eV with the supercell's settings. These values leave out spin–orbit coupling, which hardly changes the ground state's gap. Unless it is said below, a deep level stays put while those edges move, so its depth changes by that edge's shift.", "At a charge of +1, it has 1 Te at 2.12 Å, 1 Sn at 2.22 Å, 1 O at 2.54 Å and 1 Sr at 2.63 Å, where O had 1 Te at 1.94 Å, 1 Sn at 2.07 Å, 1 Sr at 2.55 Å and 1 O at 2.57 Å. At a charge of 0, with one unpaired electron and 89% of the atoms' spin on one Te and four O, it has 1 Sn at 2.08 Å and 1 Sr at 2.46 Å, where O had 1 Te at 1.94 Å, 1 Sn at 2.07 Å and 1 Sr at 2.55 Å (of which 1 Te is now 2.55 Å away), and lies 0.5 Å off the site. At a charge of −1, it has 1 Sn at 2.07 Å and 1 Sr at 2.41 Å, where O had 1 Te at 1.94 Å, 1 Sn at 2.07 Å and 1 Sr at 2.55 Å (of which 1 Te is now 2.78 Å away), and lies 0.9 Å off the site.", "At a charge of 0 the defect can capture a hole from the valence-band top, which frees 3.48 eV. The atoms then move, by 3.2 amu^½ Å in mass-weighted distance, and give 1.68 eV to phonons, so the emission peaks at 1.80 eV. Of that relaxation, 0.39 eV is the correction for the cell's size, mostly for the ions' polarisation beyond it. The motion and its forces are only those within the cell. By the forces that set off that motion, the phonons' mean energy is 55 meV, and so the Huang–Rhys factor is 30. That makes the band 0.72 eV wide at half its height in the cold, and 0.81 eV at 300 K. The two states' parabolas cross 0.48 eV up, which is the classical barrier to capture without light. Any error in HSE06's gap passes into these energies. Stiff modes rule the phonons' mean energy, so the Huang–Rhys factor is a lower bound. The hole is taken from its band's edge, though by this method it first traps itself in this crystal, by 0.77 eV, which would lower the zero-phonon line by as much. In our tests in GaN, this method's emission peaks were 0.15 to 0.9 eV too low.", "F₂ and O₂ are taken as no richer than at 1000 K and 1 bar, and all else is at 0 K. With the Fermi level less than 1.70 eV above the valence-band top its energy is below zero, so it would form until it had pushed the Fermi level back.", "The charge 0 is stable by only 0.05 eV, which is within this method's error, so it may not be stable at all. Only the nearest neighbours are listed, so longer bonds may be left out. HSE06 often makes so wide a gap too narrow, by a few tenths of an eV or, in the widest, by over 2 eV, so levels may lie further from one edge or both than is given, and one just inside the true gap may be missed. The edges' error also passes into the formation energies of charged states, and of those with a shallow or localised carrier."]}, "run_times": {"this_property": ["Our DFT code, r²SCAN single point (9 atoms, 81 k-points): 8 s on 4 vCPUs (AMD EPYC).", "Our DFT code, HSE06 single point with band energies (9 atoms, 4×4×4 k-mesh, bands at 1 k-point): 14 s on 16 vCPUs (Intel Xeon).", "Our DFT code, r²SCAN single point with band energies (9 atoms, 6×6×6 k-mesh, bands at 4 k-points): 16 s on 4 vCPUs (Intel Xeon Platinum 8259CL).", "Our DFT code, r²SCAN DFPT Γ-point phonons, permittivity and Born charges with their ground state (9 atoms, 81 k-points, further k-points of its own for the field's response): 53 s on 4 vCPUs (Intel Xeon 6975P-C).", "pydefect, finite-size charge corrections, 12 runs: 2 to 3 s each on 4 vCPUs, summing to 33 s.", "Its runs, timed or not, include those on the perfect crystal, and any on an element, but not those behind its hull of competing phases."]}}